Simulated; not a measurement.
{"formula": "CsKCaI4", "space_group": "I4mm", "property": "refractive index and optical absorption", "method": {"name": "r²SCAN with spin–orbit coupling, by independent particles, with the shift that would give HSE06's gap without the coupling, and without excitons, local fields or phonons", "program": "dft", "known_error": "In our tests it missed 15 measured gaps of compounds of Tl, Pb or Bi by 0.4 eV on average, mostly too low, and eight refractive indices were 4% too high."}, "notes": ["Each transition is smeared by 0.1 eV, which limits how well an onset is placed.", "The onsets rest on HSE06's gap, which is too narrow in such halides, and leave out excitons, which lower a real edge and so take back part of that error. In our tests on five, that gap lay from 1.5 eV under the measured edge of absorption to 0.3 above it.", "The remaining notes are on the crystal's structure and ground state.", "The gap of a halide in r²SCAN+rVV10 is typically 25 to 35% too narrow, by our tests.", "With spin–orbit coupling a gap in r²SCAN+rVV10 is usually too narrow, so it needn't be nearer the real one than the gap without."], "values": {"refractive_index_at_long_wavelengths": 1.77, "electronic_permittivity": 3.13, "refractive_index_at_589_nm": 1.81, "refractive_index_at_589_nm_by_polarisation": {"across c": 1.81, "along c": 1.82}, "birefringence_at_long_wavelengths": 0.009, "birefringence_at_589_nm": 0.009, "abbe_number": 24, "onset_of_direct_absorption_at_1_per_μm_eV": 4.84, "onset_above_band_gap_eV": 0.35, "onset_of_direct_absorption_at_10_per_μm_eV": 5.18, "direct_absorption_at_589_nm_per_μm": 0, "efficiency_of_an_ideal_solar_cell_0.5_μm_thick_by_direct_absorption_percent": 0.0}, "structure": {"cell": {"a": 6.035, "c": 18.432}, "sites": [["Cs", "2a", 0, 0, 0], ["K", "2a", 0, 0, 0.275], ["Ca", "2a", 0, 0, 0.6349], ["I", "2a", 0, 0, 0.4664], ["I", "2a", 0, 0, 0.8023], ["I", "4b", 0, 0.5, 0.1423]], "relaxed_in": "r²SCAN+rVV10", "starting_structure": "a calculated one from the Alexandria database"}, "ground_state": {"method": "r²SCAN+rVV10", "program": "dft", "energy_above_hull_meV_per_atom": 71, "magnetic_order": "none"}, "notes_on_the_results": {"notes": ["Every transition is moved up by 0.61 eV, which without the coupling would make the least direct gap 4.82 eV, as in HSE06. The coupling narrows r²SCAN's least direct gap by 0.29 eV, to 3.91 eV, which the shift makes 4.53 eV. It narrows r²SCAN's band gap by 0.15 eV, and the same change turns the 4.64 eV in HSE06 into 4.49 eV.", "Direct absorption that is under 1 per μm, but can still matter in a thick piece, begins at the least direct gap of 4.53 eV.", "The polarisations' onsets lie close together: their spread, from where one reaches 1 per μm to where all do, is 0.05 eV.", "Up to 12 eV, the mean ε₂, smoothed by 0.1 eV, has a peak of 4.9 at 8.3 eV.", "Without the coupling, by the same functional and shift, absorption would reach 1 per μm at 5.12 eV, which is 0.48 eV above its band gap of 4.64 eV; the index at 589 nm would be 1.81; the Abbe number would be 25.2; a film's efficiency would be 0.0%."]}, "run_times": {"this_property": ["r²SCAN single point, 2 runs (7 atoms): 8 s (32 k-points) and 27 s (147 k-points) on 4 vCPUs (Intel Xeon).", "r²SCAN single point with band energies, 2 runs (7 atoms, 32 k-points): 20 s (bands at 14 k-points) and 35 s (bands at 40 k-points) on 4 vCPUs (Intel Xeon).", "HSE06 single point with band energies (7 atoms, 3×3×3 k-mesh, bands at 5 k-points): 31 s on 16 vCPUs (Intel Xeon).", "r²SCAN+SOC single point with band energies (7 atoms, 32 k-points, with a search for the band edges over many further k-points): 30 s on 16 vCPUs (Intel Xeon).", "r²SCAN+SOC single point with independent-particle optics (7 atoms, 75 k-points, 4,800-point k-mesh for the optics, 216 bands): 13 min on 16 vCPUs (Intel Xeon).", "r²SCAN single point with independent-particle optics (7 atoms, 75 k-points, 4,800-point k-mesh for the optics, 108 bands): 84 s on 16 vCPUs (Intel Xeon).", "r²SCAN single point with independent-particle optics (7 atoms, 75 k-points, 108 bands, k·p interpolation between the k-points): 62 s on 4 vCPUs (Intel Xeon).", "Together these used 4.3 vCPU-hours."]}}